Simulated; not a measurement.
{"step": "RhCl(CO)2* + AlCl2* → Rh(CO)2* + AlCl3*", "face": "RhAl(110)", "about": "Part of a network of reactions for the thermal atomic layer deposition of RhAl on itself. The slab was cut from the crystal at rev-vdW-DF2's lattice (a = 2.990 Å), and is 6.4 Å thick, with its lowest 50% of atoms held and Al and Rh outermost. In rev-vdW-DF2 it had the lowest surface energy of 8 endings of 5 low-index faces that aren't polar, each in its smallest cell, at chemical potentials midway between those of the film's equilibria with its two neighbouring solids. In rev-vdW-DF2's tests of this slab with Cl, CO and an adatom, a finer k-mesh than the energies' moved an energy of adsorption by up to 0.04 eV (2.3%), a wider cell (where the site was the same) by 0.009 eV (0.5%), and more held layers by 0.06 eV (3.7%), where the percentages are of those energies' mean size.", "method": "Plane-wave PAW DFT in our DFT code. rev-vdW-DF2 made the structures and vibrations, from starts that learned potentials proposed, and r²SCAN+rVV10, optB88-vdW and RPBE are single points on those structures. optB88-vdW is close kin to rev-vdW-DF2, so their agreement shows little, and RPBE has no dispersion, so it binds large fragments too weakly. A star marks what is adsorbed. Each fragment is alone in its cell on a clean face, where a film that grows is crowded and rough. Energies are electronic, with no zero-point energy unless they say so. The slab is Al32Rh32, with its lowest 32 atoms held, in a cell of 1.01 nm² by 25 Å, with a dipole correction. Its k-mesh is 2×2 shifted for structures and 3×3 for energies, which are extrapolated from a Gaussian smearing of 0.2 eV. Each energy had a search for lower electronic states. rev-vdW-DF2's also tested for a magnet, and the other methods have spin only where it found one. Wavenumbers are with the slab held still, so by the reduced mass the stretch of a bond to one of its atoms is too low, by up to about half where that atom is much the lighter. Reactants and products are each at their lowest found, and apart, from runs that aren't among those timed here. For a metal complex that any cycle doses, a whole silane, H2, O2, O3 and N2O, that is only among the forms in which it lands from the gas. Atoms count as bonded within 1.22 times the sum of their covalent radii plus 0.1 Å, and hollows of different stacking aren't told apart.", "search": "The learned potential PET-MAD began 18 scans and 40 guesses with the bonds half made, and refined the lowest, which it also tried at 24 other places. Another learned potential climbed from 32 copies of the lowest tops. DFT tried 1 of the lowest paths, and a lower one may exist. Moves between sites and conformers are taken to be faster than the step. One calculator jumped between all these structures, which is the likely cause of any warning on its trajectory's energy.", "known_errors": ["Against 15 barriers of small molecules on Ru, Rh, Ir and NiAl, derived from measurements (three are those of functionals that match molecular beams, one of them RPBE), the mean absolute error was 0.41 eV (46% of the mean size) in rev-vdW-DF2, 0.50 (55%) in r²SCAN+rVV10, 0.35 (39%) in optB88-vdW and 0.16 (18%) in RPBE. On average rev-vdW-DF2 put the 7 from the gas 0.56 eV (77%) too low, the 5 splittings on the surface 0.29 eV (31%) too low and the 3 recombinations 0.28 eV (22%) too high. In rev-vdW-DF2, 29 differences between them of over 0.2 eV (0.87 on average) were 58% off, and 86% had the right sign. So rev-vdW-DF2 missed our pass mark (0.2 eV and 25%, with differences under 50% off and 85% right in sign). RPBE met it. Trends between faces are barely tested. No measured case had a halogen, a precursor or a large ligand, or was on Mo or a silicide.", "In all 26 whole reactions that were checked against tabulated enthalpies (of metal halides, carbonyls and RuO₄), all four methods put the way from the gaseous precursor to the film too far uphill, by a mean 1.6 to 1.9 eV a molecule (47% to 57% of the mean size). Their spread doesn't show this error, and how it's shared among the steps is unknown.", "A random 162 steps were searched again on PET-MAD alone, about three times as hard and from another seed. In rev-vdW-DF2 its top was over 0.1 eV lower (about 14% of a typical barrier) in 24, and that much higher in 11. Only 10 of the lower ones were converged saddles that lead to the products, and those were at most 0.5 eV lower.", "As a test of the program alone, VASP made r²SCAN+rVV10 single points on the same structures for 1099 steps of smaller fragments without spin. Its barriers differed from our DFT code's by a mean 0.004 eV (0.6% of their mean size), and by at most 0.03."], "outcome": "The top is a saddle that was converged on DFT's forces, with a negative curvature along its mode. DFT relaxations from its two sides gave the structures before and after it. Those could stop at 0.05 eV/Å, so either may be a shelf and no true minimum. It's the highest point of a path of several stages, not all of which DFT followed.", "top_above_the_reactants_eV": {"rev-vdW-DF2": -0.06, "r²SCAN+rVV10": -0.07, "optB88-vdW": -0.12, "RPBE": 0.07, "range": "0.19 eV, of values near zero (0.06 eV without RPBE)"}, "reaction_energy_eV": {"rev-vdW-DF2": -0.57, "r²SCAN+rVV10": -0.6, "optB88-vdW": -0.61, "RPBE": -0.61, "range": "0.04 eV, 7% of their mean size (0.04 eV without RPBE)", "signs": "agree"}, "rates": {"about": "By transition-state theory, at kT/h over the highest in free energy of the top and the two sides, with no tunnelling, diffusion or count of equivalent paths. Where two fragments meet, a constant is per site, and is to be multiplied by both coverages. The adsorbate's atoms vibrate harmonically on a rigid slab, with imaginary modes and those under 50 cm⁻¹ raised to that, which understates the entropy of what is loosely bound.", "°C": [200, 300, 400], "forward": {"rev-vdW-DF2_zero_point_change_to_the_top_eV": 0.0, "rev-vdW-DF2_prefactor_over_the_top_at_300_°C_per_s": "6.3e+11", "log10_rate_constant_per_s": {"rev-vdW-DF2": [12.4, 12.3, 12.2], "r²SCAN+rVV10": [12.5, 12.4, 12.3], "optB88-vdW": [13.0, 12.8, 12.6], "RPBE": [11.0, 11.1, 11.2], "range": [2.0, 1.7, 1.4], "range_without_RPBE": [0.6, 0.5, 0.4]}}, "backward": {"rev-vdW-DF2_zero_point_change_to_the_top_eV": 0.01, "rev-vdW-DF2_prefactor_over_the_top_at_300_°C_per_s": "6.7e+11", "log10_rate_constant_per_s": {"rev-vdW-DF2": [6.3, 7.3, 7.9], "r²SCAN+rVV10": [6.2, 7.2, 7.8], "optB88-vdW": [6.5, 7.4, 8.0], "RPBE": [4.5, 5.8, 6.7], "range": [2.0, 1.6, 1.3], "range_without_RPBE": [0.3, 0.2, 0.2]}}}, "in_rev-vdW-DF2": {"apart": {"RhCl(CO)2*": "Rh to 1 Al and 2 Rh; C to 1 Rh (×2); Cl to 1 Al and 1 Rh", "AlCl2*": "Al to 2 Al and 2 Rh; Cl to 1 Al", "AlCl3*": "Al to 1 Al and 1 Rh; Cl to 1 Rh; Cl to 1 Al", "Rh(CO)2*": "Rh to 2 Al and 2 Rh; C to 1 Rh (×2)"}, "along_the_path": {"before": {"eV_against_the_top_on_the_structures_mesh": -0.23, "parting_Rh1–Cl6_Å": 2.92, "forming_Cl6–Al7_Å": 2.33, "bonded": "Rh to 1 Al and 2 Rh; C to 1 Rh (×2); Cl to 1 Rh; Al to 2 Al and 2 Rh; Cl to 1 Al"}, "top": {"eV_against_the_top_on_the_structures_mesh": 0.0, "parting_Rh1–Cl6_Å": 4.37, "forming_Cl6–Al7_Å": 2.26, "bonded": "Rh to 1 Al and 2 Rh; C to 1 Rh (×2); Cl to 1 Al (×2); Al to 2 Al and 1 Rh"}, "after": {"eV_against_the_top_on_the_structures_mesh": -0.19, "parting_Rh1–Cl6_Å": 5.21, "forming_Cl6–Al7_Å": 2.26, "bonded": "Rh to 1 Al and 2 Rh; C to 1 Rh (×2); Cl to 1 Al; Al to 1 Rh; Cl to 1 Rh"}}, "at_the_top": {"bonds_to_the_slab_Å": {"Rh1–Al(s)": [2.38], "Rh1–Rh(s)": [2.83, 2.85], "C2–Rh(s)": [2.0], "C4–Rh(s)": [2.0], "Cl6–Al(s)": [2.74], "Al7–Rh(s)": [2.4], "Al7–Al(s)": [3.14, 3.17], "Cl8–Al(s)": [2.64]}, "own_bonds_Å": {"Rh1–C2": 1.99, "C2–O3": 1.18, "Rh1–C4": 2.0, "C4–O5": 1.18, "Cl6–Al7": 2.26, "Al7–Cl8": 2.22, "Rh1–Cl9": 2.47, "Al7–Cl9": 2.22}, "bader_charge_e": -0.8, "bader_charges_e": {"Rh1": -0.12, "C2": 0.78, "O3": -1.08, "C4": 0.8, "O5": -1.09, "Cl6": -0.77, "Al7": 2.19, "Cl8": -0.81, "Cl9": -0.7}, "work_function_eV": {"clean": 5.05, "with_it": 5.64}, "d_band_centre_of_the_bonded_atoms_when_clean_eV": -1.61, "largest_move_of_a_slab_atom_Å": 0.32, "wavenumbers_cm-1": "24i 43 56 62 69 79 88 96 119 131 141 151 212 216 221 240 320 352 370 393 400 416 422 425 515 1787 1805", "structure_Å": "Rh1 0.00 0.00 2.04; C2 0.29 1.97 2.01; O3 0.61 2.55 2.99; C4 -1.97 -0.35 1.95; O5 -2.68 -0.34 2.89; Cl6 3.96 -1.81 2.48; Al7 1.95 -2.80 2.14; Cl8 2.25 -4.86 2.89; Cl9 0.67 -1.77 3.62; Al(s) 0.85 -0.59 -0.11; Rh(s) -0.04 2.03 0.04; Rh(s) -1.85 -0.52 -0.04; Al(s) 4.27 -2.98 0.02; Al(s) 2.53 -5.33 0.31; Rh(s) 1.68 -2.97 -0.24"}}, "notes": ["In rev-vdW-DF2, r²SCAN+rVV10, optB88-vdW the top lies below the reactants or the products, so the barrier is only the rise to the higher of those."], "run_times": ["a search for a fragment's poses with the learned potential PET-MAD (70 atoms): 886 s on 16 vCPUs (AMD EPYC).", "a search for a step's saddles with the learned potential PET-MAD (73 atoms): 1,061 s on 16 vCPUs (AMD EPYC).", "rev-vdW-DF2 search for a saddle and its ends in our DFT code, with the learned potential PET-MAD choosing the steps, 2 runs (73 atoms): 897 to 1,846 s each on 16 vCPUs (Intel Xeon).", "rev-vdW-DF2 relaxation of a slab in our DFT code (64 atoms): 21 s on 16 vCPUs (AMD EPYC).", "rev-vdW-DF2 single point on a slab in our DFT code, with a search for lower electronic states, 3 runs (64 to 73 atoms): 12 to 157 s each on 16 vCPUs (AMD EPYC).", "r²SCAN+rVV10 single point on a slab in our DFT code, with a search for lower electronic states, 2 runs (64 to 73 atoms): 72 to 88 s each on 16 vCPUs (AMD EPYC).", "optB88-vdW single point on a slab in our DFT code, with a search for lower electronic states, 2 runs (64 to 73 atoms): 21 to 55 s each on 16 vCPUs (AMD EPYC, Intel Xeon).", "RPBE single point on a slab in our DFT code, with a search for lower electronic states, 2 runs (64 to 73 atoms): 18 to 102 s each on 16 vCPUs (AMD EPYC, Intel Xeon).", "searches for saddles and their ends with a learned potential, and not DFT (73 atoms): 38 s on one shared H100.", "rev-vdW-DF2 force constants of an adsorbate by finite differences in our DFT code, 2 runs (73 atoms): 216 to 333 s each on 16 vCPUs (AMD EPYC)."]}